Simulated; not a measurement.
{"formula": "BaZrGe3O9", "space_group": "P-6c2", "property": "spin–orbit splittings at the band edges", "method": {"name": "r²SCAN with spin–orbit coupling", "program": "dft", "known_error": "In our tests on 11 semiconductors with no atom heavier than tellurium, r²SCAN's split-off energies were typically 5% under the measured ones (in Carrier and Wei, arXiv:cond-mat/0403409), while its gaps are usually too narrow, and its spin splittings have had only one test against measurement (Sakano et al., arXiv:1205.3005)."}, "notes": ["The bands, and so the gap, were made self-consistent with spin–orbit coupling, with no atom moved.", "The remaining notes are on the crystal's structure and ground state.", "The gap in r²SCAN is typically 20 to 30% too narrow, by our tests."], "values": {"r²SCAN_gap_without_the_coupling_eV": 4.45, "r²SCAN_gap_with_the_coupling_eV": 4.45, "valence_top_at": "K", "conduction_bottom_at": "Γ", "valence_spin_splitting_meV": 6, "conduction_spin_splitting_meV": 0, "conduction_spin_splitting_coefficient_α_eV_Å": "under 0.05"}, "structure": {"cell": {"a": 6.947, "c": 10.492}, "sites": [["Ba", "2a", 0, 0, 0], ["Zr", "2c", "1/3", "2/3", 0], ["Ge", "6k", 0.4386, 0.0428, 0.25], ["O", "6k", 0.4021, 0.2772, 0.25], ["O", "12l", 0.0979, 0.4059, 0.1118]], "relaxed_in": "r²SCAN", "starting_structure": "a calculated one from the Open Quantum Materials Database"}, "ground_state": {"method": "r²SCAN", "program": "dft", "energy_above_hull_meV_per_atom": 12, "magnetic_order": "none"}, "notes_on_the_results": {"notes": ["Without the coupling, neither edge is a threefold level that lies clear of the other bands, so no split-off energy is given.", "Spins at the valence edge: the band's two branches lie 6.4 meV apart. The edge is a valley away from the k-points at which time reversal makes them meet, so it has no linear coefficient.", "Spins at the conduction edge: the band's two branches lie within 1 meV of each other. Near Γ they have no splitting that is linear in k, or one with a coefficient under 0.05 eV Å."]}, "run_times": {"this_property": ["r²SCAN+SOC single point with band energies (28 atoms, 48 k-points, with a search for the band edges over many further k-points): 67 s on 16 vCPUs (AMD EPYC)."]}}